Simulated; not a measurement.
{"material": "amorphous SiO₂/largely crystalline HfO₂ with an oxide layer of 75% Ba and 25% Ga", "family": "dipole layers between amorphous silica and largely crystalline hafnia", "design": {"dopant": "Ba", "codopant": "Ga", "share": 25}, "added_cations_1e14_per_cm2": {"Ba": 5.44, "Ga": 1.81}, "method": "Learned potentials made this structure. NEP89 quenched the two films, and PET-MAD relaxed them, and then, with every mass set to 25 u, melted the middle of the stack at 5000 K, held it at 3200 K for 4.5 ps, cooled it to 1400 K in 9 ps and then to 100 K, and relaxed it. r²SCAN at 500 eV (PAW, Γ point, dipole correction) then relaxed it for up to 12 steps, towards 0.12 eV/Å. Atoms tagged 0 stayed where the potentials put them, and those tagged 2 moved as one body. The undoped stacks' and crystalline oxides' values were calculated beforehand in the DFT code, with the same PAW files. A threshold shift is the vacuum step of a blank, which is the same stack with a layer of HfO₂, less this stack's.", "check_against_measurements": "This method missed its check: for six elements, differences between mean shifts were 0.32 V off, where 0.25 was allowed and predicting no change gives 0.44. That supports a large change's direction, and not its size. The other quantities are unchecked. No measured shift was compared for Ba. No measured shift was compared for Ga.", "limits": "There is no silicon channel, gate metal or fixed charge, and the layer was put at the interface by hand. The potentials have no explicit long-range electrostatics. PET-MAD's energies favour large dipoles more than r²SCAN's do, so it probably exaggerates differences between layers. The slab's free faces can set its gap. The melt's height is fixed by an assumed volume for each oxide, which the added thickness mostly repeats.", "note": "This is one small glass. Its step scatters from glass to glass by 0.6 to 1.2 V, depending on the layer, so only the mean of many is a prediction. A state's shares are as the DFT code divides it among the atoms, and another division would give other shares.", "zero_of_the_shifts": "The blank only adds HfO₂ to HfO₂, which should shift nothing, yet its vacuum step lies 0.26 ± 0.05 V from that of the stack with no layer, for an unknown cause. So the zero of these shifts is unsure by about that much, and those from the blank were mostly more negative than the measured ones.", "threshold_shift_of_all_cells_V": {"mean": -0.986, "standard_error": 0.088, "cells": 128, "mean_from_the_stack_with_no_layer": -0.721}, "r2SCAN": {"vacuum_step_hafnia_less_silica_eV": 0.79, "slab_gap_eV": 3.374, "highest_filled_state_shares": {"Si": 0.0, "O": 0.94, "Hf": 0.04, "Ba": 0.02, "Ga": 0.0}, "lowest_empty_state_shares": {"Si": 0.18, "O": 0.68, "Hf": 0.01, "Ba": 0.05, "Ga": 0.08}, "threshold_shift_V": -3.095, "largest_force_left_eV_per_angstrom": 0.048, "dopants": {"Ba": {"effective_coordination_number": 5.93, "oxygen_bond_angstrom": 2.714, "share_of_its_oxygens_on_Si": 0.58, "share_of_its_oxygens_on_Hf": 0.58}, "Ga": {"effective_coordination_number": 3.98, "oxygen_bond_angstrom": 1.885, "share_of_its_oxygens_on_Si": 0.62, "share_of_its_oxygens_on_Hf": 0.5}}, "Si_O_Si_bridges": 41, "oxygens_on_one_Si": 14, "O_O_bonds": 0}, "structure_from_the_learned_potentials": {"cell_angstrom": [10.5, 10.5, 30.0], "elements": "Si O Si Si Si O O Si O O Si O O O O O Si O Si O O O O Si O Si Si O O O O Si O O O Si Si Si O O O Si Si Si Si O Si O O O O O O Si O O Si O O O O O O O O O Si O O Si O O Hf Hf O O O O Hf O Hf O O O O O O O Hf O O O O Hf Hf O O O Hf Hf O O Hf Hf O O O Hf O O O O O O O Hf Hf O Hf O O O O O O O O Hf O Hf O Hf Hf O O Hf O Hf O Hf O Hf Hf O O O O O Ba O Ga O Ba Ga O O Ba Ba O Ba Ba", "tags": "00010100000110000111010101100011010000111011011010101100001101001110101121222121112211121121222212212221221122112221221111221112121121122122111111111111111111111", "positions_angstrom": [[4.517, 4.554, 6.481], [3.075, 4.313, 7.175], [4.161, 9.939, 6.498], [7.022, 7.131, 13.534], [8.043, 7.101, 6.564], [4.52, 8.344, 10.823], [4.951, 3.144, 5.825], [3.866, 0.668, 8.979], [1.1, 3.578, 8.841], [8.564, 9.489, 8.93], [5.426, 1.963, 6.842], [0.802, 0.334, 13.258], [0.618, 2.97, 12.905], [9.339, 2.092, 8.569], [1.422, 2.11, 6.734], [8.844, 5.83, 5.968], [1.598, 0.598, 7.315], [7.225, 8.461, 10.771], [3.701, 9.564, 11.533], [7.752, 0.54, 11.057], [9.036, 8.365, 6.626], [4.599, 4.17, 12.487], [6.899, 2.22, 7.407], [9.9, 6.898, 13.62], [2.257, 0.732, 8.793], [5.916, 7.54, 10.894], [8.355, 9.675, 10.536], [7.51, 6.721, 8.062], [4.508, 1.939, 8.196], [8.569, 0.456, 6.673], [2.078, 9.374, 11.486], [0.655, 9.475, 12.294], [5.689, 4.797, 7.588], [3.015, 2.018, 13.254], [2.621, 10.382, 6.279], [6.006, 6.187, 8.36], [9.541, 4.578, 6.683], [8.461, 1.982, 7.188], [4.163, 6.947, 14.274], [5.813, 6.214, 9.937], [9.838, 9.479, 11.323], [9.264, 9.726, 7.462], [4.458, 2.781, 13.412], [0.897, 5.872, 17.929], [1.624, 3.633, 7.288], [4.114, 0.39, 10.585], [1.465, 1.837, 13.704], [5.227, 0.574, 6.027], [6.035, 6.737, 12.301], [0.638, 4.596, 6.424], [10.238, 5.473, 12.843], [5.017, 7.252, 7.64], [1.34, 2.024, 15.294], [4.667, 8.527, 14.36], [9.304, 4.631, 8.317], [4.519, 5.859, 5.49], [5.155, 7.275, 6.013], [0.322, 10.137, 7.507], [6.356, 8.492, 14.186], [4.132, 9.478, 13.119], [6.736, 7.377, 5.629], [9.614, 6.786, 15.178], [4.384, 8.617, 5.592], [4.37, 9.854, 8.138], [0.465, 8.152, 13.28], [9.72, 3.699, 10.764], [9.879, 3.905, 12.424], [8.979, 3.137, 6.166], [8.056, 3.052, 18.172], [10.008, 3.449, 9.202], [5.638, 1.798, 13.023], [8.506, 3.393, 13.049], [3.636, 2.86, 22.99], [1.758, 8.253, 19.887], [8.88, 1.449, 22.504], [3.638, 1.488, 24.464], [1.889, 3.978, 22.687], [3.804, 0.409, 19.682], [0.138, 2.864, 22.985], [6.818, 2.988, 20.803], [5.588, 1.418, 20.292], [4.875, 5.439, 19.662], [5.385, 1.45, 22.504], [3.634, 6.748, 24.435], [8.996, 4.688, 19.979], [10.356, 8.097, 20.884], [5.183, 2.947, 18.846], [1.891, 9.235, 22.676], [5.507, 7.299, 20.191], [0.427, 2.645, 20.827], [7.137, 4.309, 24.508], [2.122, 5.691, 19.074], [3.633, 4.306, 24.51], [0.14, 8.118, 22.956], [5.385, 5.456, 24.073], [8.885, 3.975, 22.693], [8.604, 10.021, 16.053], [3.643, 9.544, 24.494], [8.89, 0.194, 24.081], [8.963, 6.637, 20.261], [5.385, 3.976, 22.698], [0.139, 4.308, 24.502], [7.14, 8.115, 22.96], [3.418, 4.056, 19.273], [0.136, 6.748, 24.428], [5.382, 6.703, 22.482], [2.539, 8.846, 18.153], [6.893, 4.289, 19.175], [5.394, 9.233, 22.679], [1.889, 6.708, 22.477], [10.437, 6.987, 18.706], [3.567, 2.746, 20.846], [7.134, 1.49, 24.465], [0.141, 9.546, 24.494], [0.139, 1.489, 24.455], [8.727, 10.056, 20.5], [3.641, 8.116, 22.957], [7.134, 6.748, 24.436], [5.417, 2.721, 16.784], [1.771, 2.472, 18.696], [9.048, 1.228, 19.593], [3.744, 1.24, 16.786], [8.881, 6.704, 22.478], [7.143, 9.545, 24.499], [7.254, 6.341, 19.12], [3.602, 8.003, 20.755], [1.092, 10.118, 20.071], [1.888, 5.456, 24.066], [6.876, 0.032, 20.756], [7.134, 2.862, 22.991], [10.018, 1.743, 17.29], [8.267, 0.827, 17.55], [8.886, 5.456, 24.068], [3.357, 3.861, 17.238], [7.356, 7.969, 20.895], [5.392, 0.194, 24.083], [1.893, 1.452, 22.502], [9.988, 2.974, 19.011], [8.889, 9.233, 22.676], [1.892, 0.194, 24.08], [7.061, 1.91, 15.992], [1.971, 1.328, 20.416], [4.298, 10.048, 17.873], [6.062, 0.644, 18.161], [5.309, 8.311, 18.499], [8.588, 9.393, 18.657], [4.678, 3.595, 14.87], [6.744, 5.863, 14.505], [7.758, 0.602, 13.869], [1.514, 6.563, 16.636], [2.244, 2.373, 16.858], [8.481, 7.44, 12.97], [0.574, 9.002, 16.26], [5.03, 5.32, 13.861], [0.116, 4.486, 17.671], [4.402, 9.069, 15.844], [3.965, 6.468, 16.937], [6.75, 2.851, 11.005], [6.208, 4.547, 17.134], [8.718, 4.093, 15.772], [7.532, 7.86, 16.928]]}, "structure_after_r2SCAN": {"cell_angstrom": [10.5, 10.5, 30.0], "elements": "Si O Si Si Si O O Si O O Si O O O O O Si O Si O O O O Si O Si Si O O O O Si O O O Si Si Si O O O Si Si Si Si O Si O O O O O O Si O O Si O O O O O O O O O Si O O Si O O Hf Hf O O O O Hf O Hf O O O O O O O Hf O O O O Hf Hf O O O Hf Hf O O Hf Hf O O O Hf O O O O O O O Hf Hf O Hf O O O O O O O O Hf O Hf O Hf Hf O O Hf O Hf O Hf O Hf Hf O O O O O Ba O Ga O Ba Ga O O Ba Ba O Ba Ba", "tags": "00010100000110000111010101100011010000111011011010101100001101001110101121222121112211121121222212212221221122112221221111221112121121122122111111111111111111111", "positions_angstrom": [[4.517, 4.554, 6.481], [3.075, 4.313, 7.175], [4.161, 9.939, 6.498], [6.927, 7.014, 13.465], [8.043, 7.101, 6.564], [4.403, 8.299, 10.692], [4.951, 3.144, 5.825], [3.866, 0.668, 8.979], [1.1, 3.578, 8.841], [8.564, 9.489, 8.93], [5.426, 1.963, 6.842], [0.714, 0.238, 13.209], [0.559, 2.868, 12.766], [9.339, 2.092, 8.569], [1.422, 2.11, 6.734], [8.844, 5.83, 5.968], [1.598, 0.598, 7.315], [7.109, 8.502, 10.722], [3.622, 9.499, 11.478], [7.712, 0.563, 11.002], [9.036, 8.365, 6.626], [4.468, 4.099, 12.4], [6.899, 2.22, 7.407], [9.762, 6.827, 13.566], [2.257, 0.732, 8.793], [5.823, 7.549, 10.852], [8.287, 9.676, 10.521], [7.51, 6.721, 8.062], [4.508, 1.939, 8.196], [8.569, 0.456, 6.673], [1.998, 9.305, 11.447], [0.568, 9.39, 12.258], [5.689, 4.797, 7.588], [2.912, 1.886, 13.172], [2.621, 10.382, 6.279], [6.006, 6.187, 8.36], [9.541, 4.578, 6.683], [8.461, 1.982, 7.188], [4.066, 6.853, 14.228], [5.799, 6.194, 9.922], [9.748, 9.422, 11.299], [9.264, 9.726, 7.462], [4.325, 2.7, 13.309], [0.612, 5.822, 17.808], [1.624, 3.633, 7.288], [4.065, 0.351, 10.575], [1.358, 1.743, 13.623], [5.227, 0.574, 6.027], [5.878, 6.761, 12.25], [0.638, 4.596, 6.424], [10.19, 5.388, 12.865], [5.017, 7.252, 7.64], [1.16, 1.973, 15.188], [4.591, 8.42, 14.308], [9.304, 4.631, 8.317], [4.519, 5.859, 5.49], [5.155, 7.275, 6.013], [0.322, 10.137, 7.507], [6.286, 8.358, 14.183], [4.104, 9.364, 13.037], [6.736, 7.377, 5.629], [9.35, 6.79, 15.097], [4.384, 8.617, 5.592], [4.37, 9.854, 8.138], [0.345, 8.065, 13.223], [9.669, 3.716, 10.737], [9.824, 3.843, 12.403], [8.979, 3.137, 6.166], [7.771, 2.964, 18.089], [10.008, 3.449, 9.202], [5.528, 1.75, 12.91], [8.442, 3.324, 12.996], [3.363, 2.784, 22.874], [1.502, 8.186, 19.794], [8.606, 1.373, 22.388], [3.365, 1.411, 24.348], [1.616, 3.902, 22.572], [3.549, 0.352, 19.581], [-0.136, 2.787, 22.869], [6.552, 2.926, 20.697], [5.322, 1.362, 20.205], [4.588, 5.389, 19.538], [5.112, 1.373, 22.388], [3.361, 6.671, 24.319], [8.741, 4.629, 19.854], [10.096, 8.025, 20.762], [4.905, 2.898, 18.757], [1.618, 9.158, 22.56], [5.242, 7.231, 20.099], [0.163, 2.585, 20.713], [6.864, 4.232, 24.392], [1.836, 5.649, 18.954], [3.36, 4.229, 24.394], [-0.133, 8.041, 22.84], [5.112, 5.38, 23.958], [8.612, 3.898, 22.577], [8.376, 9.943, 15.971], [3.37, 9.467, 24.378], [8.617, 0.117, 23.966], [8.691, 6.57, 20.17], [5.112, 3.899, 22.582], [-0.134, 4.232, 24.387], [6.866, 8.038, 22.844], [3.146, 3.999, 19.164], [-0.137, 6.671, 24.312], [5.109, 6.626, 22.366], [2.303, 8.774, 18.054], [6.615, 4.223, 19.07], [5.121, 9.156, 22.563], [1.616, 6.631, 22.362], [10.122, 6.924, 18.555], [3.284, 2.696, 20.735], [6.861, 1.413, 24.349], [-0.132, 9.469, 24.378], [-0.134, 1.412, 24.339], [8.468, 10.001, 20.414], [3.368, 8.039, 22.842], [6.861, 6.672, 24.32], [5.177, 2.614, 16.718], [1.512, 2.409, 18.588], [8.803, 1.164, 19.483], [3.492, 1.164, 16.688], [8.608, 6.628, 22.362], [6.87, 9.468, 24.383], [6.968, 6.262, 19.042], [3.334, 7.94, 20.642], [0.839, 10.056, 19.954], [1.615, 5.38, 23.95], [6.617, -0.021, 20.642], [6.861, 2.785, 22.875], [9.75, 1.704, 17.159], [8.018, 0.759, 17.464], [8.613, 5.379, 23.953], [3.114, 3.805, 17.125], [7.094, 7.913, 20.779], [5.119, 0.117, 23.967], [1.62, 1.375, 22.386], [9.717, 2.918, 18.922], [8.616, 9.156, 22.561], [1.619, 0.117, 23.964], [6.821, 1.827, 15.888], [1.708, 1.27, 20.313], [4.058, 9.981, 17.802], [5.799, 0.619, 18.05], [5.066, 8.261, 18.415], [8.322, 9.346, 18.564], [4.506, 3.493, 14.773], [6.633, 5.694, 14.352], [7.584, 0.508, 13.828], [1.246, 6.504, 16.513], [2.006, 2.316, 16.772], [8.363, 7.271, 12.803], [0.302, 8.97, 16.251], [4.88, 5.208, 13.822], [-0.15, 4.425, 17.558], [4.276, 8.999, 15.759], [3.684, 6.434, 16.87], [6.707, 2.904, 11.031], [5.959, 4.465, 17.024], [8.465, 4.003, 15.711], [7.3, 7.777, 16.879]]}, "run_times": ["melt and quench of 2 cells with the learned potential PET-MAD, 64 runs (161 atoms): 2,061 to 5,702 s each on 4 vCPUs (AMD EPYC, Intel Xeon).", "r²SCAN relaxation, 128 runs (161 atoms): 118 to 1,322 s each on 16 vCPUs (AMD EPYC, Intel Xeon).", "HSE06 single point, 4 runs (161 atoms): 533 to 965 s each on 16 vCPUs (AMD EPYC, Intel Xeon)."]}